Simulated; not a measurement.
{"formula": "Y4C2TeSe", "space_group": "P-6m2", "property": "relaxed structure and formation energy", "method": {"name": "r²SCAN", "program": "dft", "known_error": "On compounds other than oxides and halides in our tests, it missed measured formation enthalpies by 0.06 eV per atom and volumes by 1.6% on average. Its competing phases and elements may have used any of our builds. Put on one zero, their energies agreed within 0.13 meV per atom in nine of ten, but about one magnetic run in fifty ended in another state."}, "notes": ["A learned potential took the relaxation's first steps, and DFT finished it. No distortion of lower symmetry was looked for, except any that an order of spins or orbitals brings, so the crystal may be unstable against one.", "The values with spin–orbit coupling rest on a further run, with no atom moved. All the others leave it out.", "The hull is built from a list of measured and predicted phases of these elements, in the same method. Most of those were relaxed by a learned potential and then loosely by DFT, which in a few left the potential's cell as it was.", "In our tests the cohesive energies of 22 transition metals missed by 0.4 eV per atom on average, and a compound carries its elements' errors in proportion.", "The states at the Fermi level are averaged over about 0.1 eV.", "A label such as Y1 counts that element's sites, in the structure's order.", "Our list of phases has no other structure of this formula, so none was compared."], "structure": {"cell": {"a": 3.806, "c": 13.626}, "sites": [["Y", "2g", 0, 0, 0.3554], ["Y", "2h", "1/3", "2/3", 0.1618], ["C", "2i", "2/3", "1/3", 0.258], ["Te", "1a", 0, 0, 0], ["Se", "1d", "1/3", "2/3", 0.5]], "relaxed_in": "r²SCAN", "before_relaxation": {"source": "a calculated one from the Open Quantum Materials Database", "space_group": "P-6m2", "cell": {"a": 3.798, "c": 13.704}, "sites": [["Y", "2g", 0, 0, 0.3555], ["Y", "2h", "1/3", "2/3", 0.1623], ["C", "2i", "2/3", "1/3", 0.2578], ["Te", "1a", 0, 0, 0], ["Se", "1d", "1/3", "2/3", 0.5]]}}, "values": {"formation_energy_eV_per_atom": -1.241, "energy_above_hull_meV_per_atom": 10, "cohesive_energy_eV_per_atom": 5.8, "band_gap_eV": 0.0, "states_at_fermi_level_per_eV_per_atom": 0.1, "unenhanced_sommerfeld_coefficient_mJ_per_K2_per_mol_of_atoms": 0.24, "density_g_per_cm3": 5.69, "volume_Å3_per_atom": 21.37, "magnetic_order": "none", "formation_energy_with_spin_orbit_eV_per_atom": -1.239, "band_gap_with_spin_orbit_eV": 0.0, "states_at_fermi_level_with_spin_orbit_per_eV_per_atom": 0.11, "dimensions_of_bonding": 3, "is_polar": false, "nearest_neighbours_Å": {"Y–C": 2.56, "Y–Se": 2.95, "Y–Te": 3.11}, "neighbours": {"Y1": "3 C at 2.57 Å, 3 Se at 2.95 Å and 3 Y at 3.43 Å [YC₃Se₃ octahedron, angles 80 to 96°]", "Y2": "3 C at 2.56 Å, 3 Te at 3.11 Å and 3 Y at 3.43 Å [YC₃Te₃ octahedron, angles 75 to 96°]", "C": "6 Y (3 at 2.56 and 3 at 2.57 Å)", "Te": "6 Y at 3.11 Å", "Se": "6 Y at 2.95 Å"}, "lowest_mixture_of_other_formulas": [{"formula": "Y2CSe", "space_group": "R-3m", "share_of_atoms": 0.5, "formation_energy_eV_per_atom": -1.41, "structure_is_from": "Alexandria"}, {"formula": "Y2CTe", "space_group": "P6_3/mmc", "share_of_atoms": 0.5, "formation_energy_eV_per_atom": -1.092, "structure_is_from": "OQMD"}], "energy_above_that_mixture_meV_per_atom": 10}, "notes_on_the_results": {"notes": ["Through its 3 C and 3 Se, Y1 shares a face with 1 Y, edges with 9 Y, and corners with 9 Y (Y–C/Se–Y 136 to 180°). Through its 3 C and 3 Te, Y2 shares a face with 1 Y, edges with 9 Y, and corners with 9 Y (Y–C/Te–Y 139 to 180°).", "The formation energy is relative to hcp Y (ferromagnetic in r²SCAN, unlike the real metal; the moments lower that metal by about 40 meV per Y atom), graphite, trigonal Te and trigonal Se.", "No lower state came from starting with parallel spins.", "It has no gap, as the valence and conduction bands overlap, by at least 0.35 eV.", "With spin–orbit coupling it has no gap, as the valence and conduction bands overlap by at least 0.58 eV. Without it there is none, as they overlap by at least 0.35 eV. The two overlaps come from different k-points, so a change in them needn't all be the coupling's."]}, "run_times": {"relaxation_and_ground_state": ["The learned potential PET-MAD, first guess at the structure, which DFT may not use (8 atoms): 10 s on 4 vCPUs (AMD EPYC).", "r²SCAN single point, 5 runs (8 atoms): from 9 s (243 k-points, light settings) to 19 s (676 k-points) on 4 vCPUs (AMD EPYC), summing to 64 s.", "r²SCAN relaxation (8 atoms, 300 k-points, 5 steps): 21 s on 4 vCPUs (AMD EPYC).", "r²SCAN single point with band energies, 2 runs (8 atoms, 300 k-points): 12 s (bands at 18 k-points) and 25 s (bands at 123 k-points) on 4 vCPUs (AMD EPYC).", "r²SCAN single point with band energies (8 atoms, 300 k-points, bands at 387 k-points): 11 s on 16 vCPUs (AMD EPYC).", "r²SCAN single point with density of states (8 atoms, 192 k-points, 1,536-point k-mesh for the density of states): 19 s on 4 vCPUs (AMD EPYC).", "r²SCAN+SOC single point with density of states (8 atoms, 192 k-points, 1,536-point k-mesh for the density of states): 17 s on 16 vCPUs (AMD EPYC).", "r²SCAN+SOC single point with band energies (8 atoms, 192 k-points, bands at 9 k-points): 10 s on 16 vCPUs (AMD EPYC).", "Together these used 20 vCPU-minutes."]}}